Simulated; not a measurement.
{"formula": "MgSnGeO5", "space_group": "C2/c", "property": "elastic stiffness", "method": {"name": "r²SCAN, from the stresses under small strains with the atoms relaxed, at 0 K", "program": "dft", "known_error": "In our tests of r²SCAN on semiconductors and insulators without moments, the bulk modulus was typically 6% from the measured one (167 crystals), and the shear modulus 4%, mostly too high (57)."}, "notes": ["The values leave out spin–orbit coupling.", "The remaining notes are on the crystal's structure and ground state.", "The gap in r²SCAN is typically 20 to 30% too narrow, by our tests."], "caution": "Some of these results are doubtful; see the notes after them.", "structure": {"cell": {"a": 6.518, "b": 8.742, "c": 7.263, "beta": 113.24}, "sites": [["Mg", "4e", 0, 0.3329, 0.25], ["Sn", "4a", 0, 0, 0], ["Ge", "4e", 0, 0.6787, 0.25], ["O", "4e", 0, 0.1021, 0.25], ["O", "8f", 0.1407, 0.2026, 0.644], ["O", "8f", 0.1679, 0.4517, 0.9278]], "relaxed_in": "r²SCAN", "starting_structure": "a calculated one from the Alexandria database"}, "values": {"bulk_modulus_GPa": null, "shear_modulus_GPa": null, "young_modulus_GPa": null, "poisson_ratio": null, "elastically_stable": null, "elastic_constants_GPa": null, "density_g_per_cm3": 5.16}, "ground_state": {"method": "r²SCAN", "program": "dft", "energy_above_hull_meV_per_atom": 105, "magnetic_order": "none"}, "notes_on_the_results": {"notes": ["A strain of about 1% moves atoms by up to 0.53 Å, and that cell ends about 43 meV per atom below the relaxed crystal. So the crystal is unstable, or only a small barrier keeps it from a lower structure, and there are no reliable elastic constants. Atoms of the site O3, counting that element's sites in the structure's order, move furthest, one of them roughly along [111], under the strain ε₅ = −1.5%, ε₆ = +1.5% (x along a and y in the plane of a and b).", "A linear fit to the stresses all the same gives, in GPa, C₁₁ = 144, C₁₂ = 106, C₁₃ = 79.3, C₂₂ = 312, C₂₃ = 84.2, C₃₃ = 197, C₄₄ = −18.5, C₅₅ = 78.1, C₆₆ = −128, C₁₅ = 32.4, C₂₅ = 15.4, C₃₅ = −5.8, C₄₆ = 149 (atoms relaxed under strains of about 1%, x along a and y in the plane of a and b). By those the crystal would be mechanically unstable, but such a fit can't show that it is. These numbers may be far off, and don't count as results.", "That fit includes the lower structure's stress, so its numbers aren't this crystal's."]}, "run_times": {"this_property": ["r²SCAN relaxation in a fixed cell for the elastic constants, 8 runs (16 atoms, 96 k-points): from 10 s (4 steps) to 27 s (9 steps) on 16 vCPUs (AMD EPYC), summing to 2.5 min."]}}